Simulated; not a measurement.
{"formula": "Tl4CdI6", "space_group": "P4/mnc", "property": "relaxed structure and ground state", "method": {"name": "rVV10", "program": "VASP 6.6.1", "in_general": "The crystal is relaxed with density functional theory in VASP, a plane-wave PAW code, using rVV10, a nonlocal van der Waals functional, with spin. DFT starts from a learned potential's guess (PET-MAD or PET-OMat) where that lies near the starting structure, and from the starting structure too where the guess goes far. A few collinear magnetic orders are tried wherever a moment survives, and the relaxation keeps the starting symmetry unless such an order lowers it. All this is at 0 K, for perfectly ordered crystals, without zero-point energy, spin–orbit coupling or a Hubbard U. VASP gives the energies, forces and stresses, and our own optimiser moves the atoms and the cell, with the stress corrected for the finite cutoff.", "caveats": ["Spin–orbit coupling, which is left out, may narrow this gap. In our tests on 202 insulators with thallium, pooled over methods from PBE and r²SCAN to hybrids and G₀W₀, it took 0.15 eV off the gap in the median, and up to 1.0."]}, "structure": {"cell": {"a": 9.263, "c": 9.715}, "sites": [["Tl", "8g", 0.1466, 0.6466, 0.25], ["Cd", "2a", 0, 0, 0], ["I", "4e", 0, 0, 0.2962], ["I", "8h", 0.1405, 0.3166, 0]], "relaxed_in": "rVV10", "starting_structure": "a measured one from the Crystallography Open Database", "before_relaxation": {"space_group": "P4/mnc", "cell": {"a": 9.229, "c": 9.605}, "sites": [["Tl", "8g", 0.1466, 0.6466, 0.25], ["Cd", "2a", 0, 0, 0], ["I", "4e", 0, 0, 0.289], ["I", "8h", 0.1411, 0.3157, 0]]}}, "values": {"volume_Å3_per_atom": 37.89, "density_g_per_cm3": 6.74, "formation_energy_eV_per_atom": -0.638, "band_gap_eV": 1.77, "least_direct_gap_eV": 1.77, "magnetic_order": "none"}, "measured": ["Measured at an unlisted temperature: a = 9.229 Å and c = 9.605 Å (Wang et al., Crystal Growth & Design, 2014; COD 4510234). The relaxed volume is 1.9% larger. In the measured cell, the relaxed fractional coordinates put every atom within 0.07 Å of its measured place."], "notes_on_the_results": {"notes": ["Relaxed Tl₄CdI₆: space group P4/mnc, 22 atoms in the primitive cell, 37.89 Å³ per atom, 6.74 g/cm³", "Neighbours: Tl has 8 I at 3.50 to 3.90 Å and 1 Tl at 3.84 Å. Cd has 6 I (2 at 2.88 and 4 at 3.21 Å) [CdI₆ octahedron, uneven bonds]. I1 has 1 Cd at 2.88 Å and 4 Tl at 3.57 Å. I2 has 1 Cd at 3.21 Å and 6 Tl (2 at 3.50, 2 at 3.62 and 2 at 3.90 Å).", "Formation energy: −0.638 eV per atom, from hcp Tl (space group P6_3/mmc), hcp Cd (space group P6_3/mmc) and solid I₂ (space group Cmce).", "Magnetism: no moments survive from a start with parallel spins.", "Band gap (rVV10): 1.77 eV, direct, at Γ. Spin–orbit coupling, which is left out, may narrow this gap. In our tests on 202 insulators with thallium, pooled over methods from PBE and r²SCAN to hybrids and G₀W₀, it took 0.15 eV off the gap in the median, and up to 1.0."]}, "run_times": {"this_calculation": ["VASP, rVV10 single point (22 atoms, 8 k-points, spin-polarised, light settings): 2.0 min on 32 vCPUs (AMD EPYC).", "The learned potential PET-OMat, finite-difference Hessian to precondition DFT's relaxation, 2 runs (22 atoms): 11 to 12 s each on 4 vCPUs (Intel Xeon).", "VASP, rVV10 relaxation, 2 runs (22 atoms): 8.5 min (36 k-points, 3 steps) and 9.3 min (8 k-points, 5 steps) on 32 vCPUs (Intel Xeon).", "VASP, rVV10 single point with band energies (22 atoms, 3×3×3 k-mesh, bands at 65 k-points): 9.1 min on 32 vCPUs (AMD EPYC).", "Together these used 15 vCPU-hours."]}}